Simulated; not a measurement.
{"formula": "Ti2Mo4Ga3C3", "space_group": "C2/c", "property": "relaxed structure and formation energy", "method": {"name": "r²SCAN", "program": "dft", "known_error": "On alloys and other crystals with few anions or none in our tests, it missed measured formation enthalpies by 0.05 eV per atom and volumes by 1.5% on average. Its competing phases and elements may have used any of our builds. Put on one zero, their energies agreed within 0.13 meV per atom in nine of ten, but about one magnetic run in fifty ended in another state."}, "notes": ["A learned potential took the relaxation's first steps, and DFT finished it. No distortion of lower symmetry was looked for, except any that an order of spins or orbitals brings, so the crystal may be unstable against one.", "The hull is built from a list of measured and predicted phases of these elements, in the same method. Most of those were relaxed by a learned potential and then loosely by DFT, which in a few left the potential's cell as it was.", "In our tests the cohesive energies of 22 transition metals missed by 0.4 eV per atom on average, and a compound carries its elements' errors in proportion.", "The states at the Fermi level are averaged over about 0.1 eV.", "A label such as Mo1 counts that element's sites, in the structure's order.", "The formation energy is relative to ω-Ti (lower in r²SCAN than its usual form), bcc Mo, α-Ga and graphite.", "Our list of phases has no other structure of this formula, so none was compared."], "structure": {"cell": {"a": 9.169, "b": 5.307, "c": 13.445, "beta": 103.19}, "sites": [["Ti", "8f", 0.0532, 0.0838, 0.9082], ["Mo", "8f", 0.1122, 0.4179, 0.0859], ["Mo", "8f", 0.2206, 0.4166, 0.4141], ["Ga", "4e", 0, 0.5689, 0.25], ["Ga", "8f", 0.1736, 0.0901, 0.2493], ["C", "4c", 0.25, 0.25, 0], ["C", "8f", 0.0814, 0.2436, 0.5]], "relaxed_in": "r²SCAN", "before_relaxation": {"source": "a calculated one from the Open Quantum Materials Database", "space_group": "C2/c", "cell": {"a": 9.195, "b": 5.323, "c": 13.548, "beta": 103.13}, "sites": [["Ti", "8f", 0.0533, 0.0837, 0.9087], ["Mo", "8f", 0.1122, 0.4174, 0.0861], ["Mo", "8f", 0.2208, 0.417, 0.4139], ["Ga", "4e", 0, 0.5752, 0.25], ["Ga", "8f", 0.1711, 0.0895, 0.2495], ["C", "4c", 0.25, 0.25, 0], ["C", "8f", 0.082, 0.2454, 0.5]]}}, "values": {"formation_energy_eV_per_atom": -0.424, "energy_above_hull_meV_per_atom": 53, "cohesive_energy_eV_per_atom": 5.69, "band_gap_eV": 0.0, "states_at_fermi_level_per_eV_per_atom": 0.44, "unenhanced_sommerfeld_coefficient_mJ_per_K2_per_mol_of_atoms": 1.04, "density_g_per_cm3": 7.56, "volume_Å3_per_atom": 13.27, "magnetic_order": "none", "dimensions_of_bonding": 3, "is_polar": false, "nearest_neighbours_Å": {"Mo–C": 2.1, "Ti–C": 2.11, "Mo–Ga": 2.75}, "neighbours": {"Ti": "3 C (2 at 2.11 and 1 at 2.13 Å), 3 Ga (2 at 2.77 and 1 at 2.78 Å), 8 Mo at 2.92 to 3.07 Å and 1 Ti at 2.99 Å", "Mo1 and Mo2": "3 C at 2.10 to 2.12 Å, 3 Ga at 2.75 to 2.77 Å, 5 Mo at 2.85 to 3.07 Å and 4 Ti at 2.92 to 3.07 Å", "Ga1 and Ga2": "4 Mo at 2.75 to 2.77 Å, 2 Ti at 2.77 to 2.78 Å and 6 Ga at 2.99 to 3.19 Å [anticuboctahedron]", "C1 and C2": "4 Mo at 2.10 to 2.12 Å and 2 Ti at 2.11 to 2.13 Å [CMo₄Ti₂ octahedron, angles 85 to 94°]"}, "lowest_mixture_of_other_formulas": [{"formula": "Ti3Mo2Ga2C4", "space_group": "R-3m", "share_of_atoms": 0.458, "formation_energy_eV_per_atom": -0.653, "structure_is_from": "our own calculations"}, {"formula": "TiMo2GaC2", "space_group": "P6_3/mmc", "share_of_atoms": 0.25, "formation_energy_eV_per_atom": -0.494, "structure_is_by_analogy": true}, {"formula": "Mo3Ga", "space_group": "Pm-3n", "share_of_atoms": 0.167, "formation_energy_eV_per_atom": -0.187, "structure_is_from": "the Materials Project"}, {"formula": "MoGa2", "space_group": "Cmcm", "share_of_atoms": 0.125, "formation_energy_eV_per_atom": -0.184, "structure_is_from": "Alexandria"}], "energy_above_that_mixture_meV_per_atom": 53}, "notes_on_the_results": {"notes": ["Through its 3 C, Ti shares edges with 1 Ti and 2 Mo, and corners with 1 Ti (Ti–C–Ti 180°) and 8 Mo. Through its 3 C, each Mo shares edges with 1 Ti and 2 Mo, and corners with 4 Ti and 5 Mo (Mo–C–Mo 93 to 180°). That count leaves out Ga.", "No lower state came from starting with parallel or opposed spins."]}, "run_times": {"relaxation_and_ground_state": ["The learned potential PET-MAD, first guess at the structure, which DFT may not use (24 atoms): 15 s on 4 vCPUs (AMD EPYC).", "r²SCAN single point, 12 runs: from 10 s (24 atoms, 120 k-points, light settings) to 44 s (48 atoms, 60 k-points, spin-polarised, light settings) on 16 vCPUs, summing to 4.5 min.", "r²SCAN relaxation (24 atoms, 128 k-points, 6 steps): 27 s on 16 vCPUs (AMD EPYC).", "r²SCAN single point with band energies (24 atoms, 160 k-points, bands at 234 k-points): 46 s on 16 vCPUs (AMD EPYC).", "Together these used 93 vCPU-minutes."]}}